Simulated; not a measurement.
{"formula": "Cd4P2I3", "space_group": "Pbca", "property": "relaxed structure and ground state", "method": {"name": "PBE+D3", "program": "dft", "in_general": "The crystal is relaxed with density functional theory in a plane-wave PAW code, using PBE+D3, with spin. That is PBE, a GGA functional, with the D3(BJ) correction for dispersion forces. DFT starts from a learned potential's guess (PET-MAD or PET-OMat) where that lies near the starting structure, and from the starting structure too where the guess goes far. A few collinear magnetic orders are tried wherever a moment survives, and the relaxation keeps the starting symmetry unless such an order lowers it. All this is at 0 K, for perfectly ordered crystals, without zero-point energy, spin–orbit coupling or a Hubbard U.", "caveats": ["Spin–orbit coupling, which is left out, may narrow this gap. In our tests on 207 iodides, pooled over methods from PBE and r²SCAN to hybrids and G₀W₀, it took 0.2 eV off the gap in the median, and up to 0.5."]}, "values": {"volume_Å3_per_atom": 28.59, "density_g_per_cm3": 5.76, "formation_energy_eV_per_atom": -0.326, "band_gap_eV": 1.56, "least_direct_gap_eV": 1.56, "magnetic_order": "none"}, "structure": {"cell": {"a": 12.581, "b": 12.918, "c": 12.665}, "sites": [["Cd", "8c", 0.042, 0.2137, 0.0706], ["Cd", "8c", 0.0876, 0.0627, 0.7914], ["Cd", "8c", 0.0948, 0.5151, 0.9276], ["Cd", "8c", 0.203, 0.5891, 0.5781], ["P", "8c", 0.0538, 0.5465, 0.4516], ["P", "8c", 0.0952, 0.103, 0.5969], ["I", "8c", 0.0635, 0.7478, 0.6754], ["I", "8c", 0.1857, 0.0798, 0.2453], ["I", "8c", 0.2468, 0.6815, 0.9279]], "relaxed_in": "PBE+D3", "starting_structure": "a measured one from the Crystallography Open Database", "before_relaxation": {"space_group": "Pbca", "cell": {"a": 12.654, "b": 12.89, "c": 12.725}, "sites": [["Cd", "8c", 0.041, 0.2146, 0.0735], ["Cd", "8c", 0.0881, 0.0579, 0.7902], ["Cd", "8c", 0.0947, 0.5178, 0.9304], ["Cd", "8c", 0.2032, 0.5928, 0.5745], ["P", "8c", 0.0531, 0.5476, 0.452], ["P", "8c", 0.0964, 0.102, 0.5982], ["I", "8c", 0.0631, 0.7485, 0.676], ["I", "8c", 0.1828, 0.0748, 0.247], ["I", "8c", 0.2471, 0.6812, 0.9296]]}}, "measured": ["Measured at an unlisted temperature: a = 12.654 Å, b = 12.890 Å and c = 12.725 Å (Rebbah et al., Acta Crystallographica B, 1980; COD 1001135). The relaxed volume is 0.8% smaller. In the measured cell, the relaxed fractional coordinates put every atom within 0.08 Å of its measured place."], "notes_on_the_results": {"notes": ["Relaxed Cd₄P₂I₃: space group Pbca, 72 atoms in the primitive cell, 28.59 Å³ per atom, 5.76 g/cm³", "Neighbours: Cd1 has 2 P at 2.48 and 2.49 Å (167° apart) and 4 I at 3.24 to 3.51 Å [1 more I at 3.88 Å]. Cd2 has 2 P at 2.51 and 2.52 Å (156° apart) and 3 I (1 at 3.08, 1 at 3.11 and 1 at 3.45 Å) [1 more I at 3.93 Å]. Cd3 has 2 P at 2.63 and 2.66 Å, 2 I at 2.85 and 2.88 Å and 1 Cd at 3.03 Å [CdP₂I₂ tetrahedron, angles 93 to 117°]. Cd4 has 2 P at 2.53 and 2.56 Å (144° apart), 3 I (1 at 2.97, 1 at 3.05 and 1 at 3.56 Å) and 1 Cd at 3.45 Å [1 more I at 4.03 Å]. P1 has 1 P at 2.19 Å and 3 Cd (1 at 2.49, 1 at 2.51 and 1 at 2.53 Å). P2 has 5 Cd at 2.48 to 2.66 Å. I1 has 4 Cd at 2.97 to 3.51 Å. I2 has 4 Cd at 2.85 to 3.45 Å. I3 has 4 Cd at 2.88 to 3.56 Å.", "Formation energy: −0.326 eV per atom, from hcp Cd (space group P6_3/mmc), black P (space group Cmce; measured enthalpies usually start from red P or else from white P, which lies higher) and solid I₂ (space group Cmce).", "Magnetism: no moments survive from a start with parallel spins.", "Band gap (PBE+D3): 1.56 eV, direct, at Γ. Spin–orbit coupling, which is left out, may narrow this gap. In our tests on 207 iodides, pooled over methods from PBE and r²SCAN to hybrids and G₀W₀, it took 0.2 eV off the gap in the median, and up to 0.5."]}, "run_times": {"this_calculation": ["The learned potential PET-MAD, first guess at the structure, which DFT may not use (72 atoms): 16 s on 4 vCPUs (AMD EPYC).", "PBE+D3 single point, 2 runs (72 atoms): 60 s (3×3×3 k-mesh) and 1.7 min (4 k-points, spin-polarised) on 16 vCPUs (Intel Xeon).", "PBE+D3 relaxation (72 atoms, 4 k-points, 6 steps): 2.1 min on 16 vCPUs (Intel Xeon).", "PBE+D3 single point with band energies, 2 runs (72 atoms, 4 k-points): 31 s (bands at 4 k-points) and 2.7 min (bands at 39 k-points) on 16 vCPUs.", "s-dftd3, D3 dispersion energies at several volumes (72 atoms): 1 s on 4 vCPUs (AMD EPYC).", "Together these used 2.1 vCPU-hours."]}}